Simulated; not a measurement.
{"formula": "V2CrPt9", "space_group": "P4/mmm", "property": "orbital make-up of the electronic states", "method": {"name": "r²SCAN, with Löwdin's projections of the states", "program": "our DFT code", "known_error": "In our tests on 61 crystals, our DFT code and VASP agreed within 0.05 eV on a centre and 1 point on a share nine times in ten, but another choice of orbitals often changes a share by 10 to 60% of itself, and typically moves a centre by 0.1 eV, or by 0.3 for an early metal's d and 0.7 for a metal's p."}, "notes": ["Our DFT code projects the states on free atoms' orbitals, made orthogonal by Löwdin's method, and our own script averages over energy, so counts and shares are approximate.", "A shell's centre is the mean energy of the middle 80% of its filled states, over all its element's atoms, and its marks are the means around their 10% and 90% points. Its count includes its share of the bonds, so a formally empty shell has one too.", "Energies are from the Fermi level, and states are counted down to −12 eV, or −17 for V 3d and Cr 3d. A shell may have gaps between its marks, so its centre is a mean and needn't be a level. Weight in a distant band can pull a mark far out, and the centre too.", "Densities of states are of both spins, and are converged to about 5%, except beside narrow peaks and in dips. Those at the Fermi level are averaged over about 0.1 eV, so beside a steep edge they take in its tail.", "The rest of the states lies in shells that aren't named, such as most elements' outer s, or in no orbital, as between the atoms. Most metals' empty p shells aren't projected on, so their neighbours' counts and shares take in part of that weight.", "These states are calculated without spin–orbit coupling, which would split Pt 5d.", "The remaining notes are on the crystal's structure and ground state.", "r²SCAN can give a metal moments that are too large, or that the real one lacks, and can choose the wrong order."], "caution": "The crystal's structure or ground state is in some doubt; see the notes after the results.", "values": {"filled_shells": {"V 3d": {"electrons_per_atom": 3.7, "centre_eV": -2.31, "lower_mark_eV": -5.8, "upper_mark_eV": -0.3}, "Cr 3d": {"electrons_per_atom": 4.9, "centre_eV": -1.95, "lower_mark_eV": -5.2, "upper_mark_eV": -0.4}, "Pt 5d": {"electrons_per_atom": 8.9, "centre_eV": -3.84, "lower_mark_eV": -6.2, "upper_mark_eV": -1.2}}, "states_at_the_fermi_level_per_eV_per_atom": 0.89, "mean_states_per_eV_per_atom_in_ranges_from_the_fermi_level": {"−1.5 to 0 eV": 0.91, "−0.3 to 0 eV": 0.97, "0 to 0.3 eV": 0.88, "0 to 1.5 eV": 0.76}, "shares_at_the_fermi_level_percent": {"Pt 5d": 64, "V 3d": 24, "Cr 3d": 8, "the rest": 4}, "states_at_the_fermi_level_per_eV_per_atom_of_its_element": {"V 3d": 1.3, "Cr 3d": 0.86, "Pt 5d": 0.76}}, "structure": {"cell": {"a": 3.891, "c": 11.72}, "sites": [["V", "2g", 0, 0, 0.3296], ["Cr", "1a", 0, 0, 0], ["Pt", "1c", 0.5, 0.5, 0], ["Pt", "2e", 0, 0.5, 0.5], ["Pt", "2h", 0.5, 0.5, 0.3349], ["Pt", "4i", 0, 0.5, 0.1699]], "relaxed_in": "r²SCAN", "starting_structure": "a calculated one from the Alexandria database"}, "ground_state": {"method": "r²SCAN", "program": "our DFT code", "energy_above_hull_meV_per_atom": 0, "magnetic_order": "ferromagnetic", "kind_of_order_is_decided_in_this_method": false}, "notes_on_the_results": {"notes": ["Within 1.5 eV of the Fermi level the density of states, per eV and atom and averaged over about 0.1 eV, is highest (1.08) at −0.45 eV. Within 1.5 eV of the Fermi level it is lowest (0.53) at +0.95 eV.", "The remaining notes are on the crystal's structure and ground state.", "The magnetic order is undecided, since the lowest states are too close to rank with confidence."]}, "run_times": {"this_property": ["Our DFT code, r²SCAN single point with density of states (12 atoms, 243 k-points, 1,734-point k-mesh for the density of states, spin-polarised): 50 s on 16 vCPUs (AMD EPYC)."]}}